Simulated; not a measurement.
{"formula": "Ag6SnSb", "space_group": "Pmm2", "property": "optical response and colour of a metal", "method": {"name": "r²SCAN", "program": "dft", "known_error": "In our tests on 21 metals, its reflectance near 633 nm missed the measured one by 4 percentage points in the median, but by 19 to 28 in copper, TiN and AuAl₂, and in an earlier test by 38 in VN."}, "notes": ["The spectrum is that of independent particles, without local fields or spin–orbit coupling. The free electrons' damping isn't calculated, but taken as 0.1 eV. The transitions between bands are smeared by 0.1 eV, and their lifetimes, which would smooth peaks and dips, are left out.", "A reflectance is a flat surface's at normal incidence, and the colour is that of its mirror reflection in daylight. They and ε are means over polarisations. The film is free-standing and has that mean ε, and the sunlight is AM1.5G. The sphere is far smaller than the wavelength, and a value for a range is a mean over photon energy.", "r²SCAN puts the filled d bands of Ag too high, so any transitions from them begin too low, in a true metal by some tenths of an eV.", "The lowest plasmon is taken as the first energy at which ε₁ rises through zero with an ε₂ under 2, or under 5 if that zero is sharp. The strongest peak of energy loss can lie far higher. Over 8 eV ε₁ often grazes zero, so the plasmon can be many eV wide, and another zero could have counted. Its energy hasn't been tested against measurement."], "structure": {"cell": {"a": 4.804, "b": 6.054, "c": 5.262}, "sites": [["Ag", "1a", 0, 0, 0], ["Ag", "1d", 0.5, 0.5, 0.3505], ["Ag", "2g", 0, 0.2535, 0.5214], ["Ag", "2h", 0.5, 0.2543, 0.8414], ["Sn", "1b", 0, 0.5, 0.0138], ["Sb", "1c", 0.5, 0, 0.3507]], "relaxed_in": "r²SCAN", "starting_structure": "a calculated one from the Materials Project"}, "values": {"unscreened_plasma_energy_of_free_electrons_eV": 4.76, "least_unscreened_plasma_energy_over_polarisations_eV": 4.19, "polarisation_of_plasmon_and_onset": "along a", "lowest_plasmon_eV": 10.53, "interband_onset_eV": null, "reflectance_percent": {"450 nm": 63, "550 nm": 65, "633 nm": 64, "650 nm": 63}, "permittivity_at_633_nm": {"ε1": -6.1, "ε2": 31}, "interband_ε2": {"0.5 eV": 65, "0.75 eV": 44, "1 eV": 29, "1.25 eV": 27, "1.5 eV": 30, "2 eV": 30, "3 eV": 13, "5 eV": 4.4}, "plasmonic_quality_−ε1/ε2_at_633_nm": 0.2, "colour_CIELAB": {"L*": 84, "a*": 0, "b*": 1, "C*": 1}, "sunlight_absorbed_by_an_opaque_piece_percent": 35, "daylight_through_a_10_nm_film_percent": 17, "width_of_hyperbolic_range_eV": 0.0, "absorption_of_a_small_sphere_in_water_um2_per_um3": {"400 to 700 nm": 13, "700 to 1350 nm": 4.7}, "mean_interband_ε2_from_800_to_2500_nm": 37}, "ground_state": {"method": "r²SCAN", "program": "dft", "energy_above_hull_meV_per_atom": 36, "magnetic_order": "none"}, "notes_on_the_results": {"notes": ["The free electrons' plasma energy is 4.76 eV (5.4 along a, 4.2 along b and 4.5 along c). The plasmon is given for light polarised along a, where the crystal conducts best. That polarisation's ε₁ first rises through zero at 1.25 eV, but with an ε₂ of 24 that is too damped to count as a plasmon. The lowest zero that is sharp, or has little loss, is the plasmon at 10.53 eV.", "For light polarised along a, the ε₂ of the transitions between bands is already over 1 at 0.3 eV, the lowest energy that is looked at, so no onset is given. A clear window, in which it stays under 1 just above the plasmon, is looked for only where the plasmon lies under 5 eV.", "The absorption of a small sphere of it in water has no strong, clear peak between 0.5 and 5 eV, but rises to 120 μm² per μm³ by 5 eV. The sphere's plasmon needs ε₁ near −3.5 and a small ε₂.", "From 1.38 eV to 1.87 eV, ε₁ is negative for one polarisation and positive for another, and that is the widest of several such stretches. But to count as hyperbolic it has to be larger in size than ε₂ in both, and no such range is 0.05 eV wide. Within that stretch it comes nearest at 1.64 eV, where ε is −3.2 + 28i along a, 5.5 + 27i along b and −6.0 + 32i along c."]}, "run_times": {"this_property": ["r²SCAN single point with independent-particle optics (8 atoms, 420 k-points, 210-point k-mesh for the optics, 118 bands, k·p interpolation between the k-points): 2.6 min on 4 vCPUs (Intel Xeon)."]}}